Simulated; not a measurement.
{"formula": "WO3", "space_group": "P4/ncc", "property": "Seebeck coefficient against doping and temperature", "of": {"carriers": "holes"}, "method": {"name": "Boltzmann equation at a constant relaxation time, on r²SCAN's bands with spin–orbit coupling", "program": "The DFT code and BoltzTraP2 26.3.1"}, "notes": ["BoltzTraP2 interpolated the bands from 227 k-points that symmetry leaves distinct, and misses further points near the edges by about 1 meV.", "Each mass is that of one parabolic band with as many holes and the same conductivity or Seebeck coefficient.", "The values without an axis are for grains of all orientations side by side.", "While one sign of carrier conducts, the coefficient depends on how the relaxation time changes with energy, and not on its length. The second set of values has scattering in proportion to the density of states, which in doped crystals missed measurements by more, nearly always falling short, and sometimes had the wrong sign.", "Doping only moves the Fermi level in the static crystal's bands, which is crude at 10²¹ per cm³. Phonon drag and polarons are left out, and whether the crystal can be so doped or so heated isn't calculated.", "The remaining notes are on the crystal's structure and ground state.", "The gap in r²SCAN is typically 20 to 30% too narrow, by our tests."], "caution": "Some of these results are doubtful; see the notes after them.", "values": {"net_doping_per_cm3": [1e+18, 1e+19, 1e+20, 1e+21], "seebeck_coefficient_microvolt_per_K": {"300 K": [795, 596, 399, 207], "600 K": [864, 665, 467, 270], "900 K": [850, 694, 496, 298]}, "seebeck_coefficient_with_scattering_by_density_of_states_microvolt_per_K": {"300 K": [761, 563, 367, 190], "600 K": [859, 661, 463, 269], "900 K": [210, 685, 497, 299]}, "seebeck_coefficient_by_axis_microvolt_per_K": {"a": {"300 K": [826, 628, 430, 235], "600 K": [883, 685, 486, 287], "900 K": [822, 707, 509, 309]}, "c": {"300 K": [776, 577, 380, 188], "600 K": [847, 648, 450, 254], "900 K": [880, 682, 484, 286]}}, "conductivity_over_relaxation_time_1e18_per_ohm_m_s": {"300 K": [0.011, 0.11, 1.1, 10], "600 K": [0.01, 0.1, 1.0, 10], "900 K": [0.01, 0.1, 1.0, 10]}, "conductivity_over_relaxation_time_by_axis_1e18_per_ohm_m_s": {"a": {"300 K": [0.0062, 0.062, 0.62, 6.4], "600 K": [0.0072, 0.072, 0.73, 7.4], "900 K": [0.008, 0.077, 0.77, 7.8]}, "c": {"300 K": [0.02, 0.2, 2.0, 18], "600 K": [0.017, 0.17, 1.6, 16], "900 K": [0.015, 0.15, 1.5, 15]}}, "undoped_seebeck_coefficient_microvolt_per_K": {"900 K": -643}, "undoped_seebeck_coefficient_with_scattering_by_density_of_states_microvolt_per_K": {"900 K": -845}, "undoped_seebeck_coefficient_by_axis_microvolt_per_K": {"a": {"900 K": -748}, "c": {"900 K": 1131}}, "undoped_conductivity_over_relaxation_time_1e18_per_ohm_m_s": {"900 K": 0.0048}, "undoped_conductivity_over_relaxation_time_by_axis_1e18_per_ohm_m_s": {"a": {"900 K": 0.0068}, "c": {"900 K": 0.0008}}, "undoped_carriers_of_each_sign_per_cm3": {"900 K": 5.2e+16}, "fermi_level_below_the_valence_band_top_eV": {"300 K": [-0.18, -0.12, -0.06, 0.01], "600 K": [-0.4, -0.28, -0.16, -0.04], "900 K": [-0.64, -0.46, -0.28, -0.1]}, "conductivity_mass_in_electron_masses": {"300 K": [2.6, 2.6, 2.6, 2.7], "600 K": [2.7, 2.7, 2.7, 2.7], "900 K": [2.8, 2.8, 2.8, 2.8]}, "seebeck_mass_in_electron_masses": {"300 K": [10, 10, 10, 10], "600 K": [8.8, 8.8, 8.8, 8.6], "900 K": [7.4, 7.4, 7.4, 7.2]}, "highest_power_factor_over_relaxation_time_1e10_W_per_m_K2_s": {"300 K": 45, "600 K": 75, "900 K": 90}, "doping_at_that_power_factor_per_cm3": {"300 K": 1e+21, "600 K": 1e+21, "900 K": 1e+21}, "seebeck_coefficient_at_that_power_factor_microvolt_per_K": {"300 K": 207, "600 K": 270, "900 K": 298}, "gap_of_these_bands_eV": 1.49}, "structure": {"origin_choice": 2, "cell": {"a": 5.221, "c": 7.947}, "sites": [["W", "4c", 0.25, 0.25, 0.2141], ["O", "4c", 0.25, 0.25, 0.4953], ["O", "8f", 0.0441, 0.9559, 0.25]], "relaxed_in": "r²SCAN", "starting_structure": "a calculated one from the Materials Project"}, "ground_state": {"method": "r²SCAN", "program": "dft", "energy_above_hull_meV_per_atom": 5, "magnetic_order": "none"}, "notes_on_the_results": {"notes": ["The undoped crystal's own electrons and holes change the coefficient by 10 μV/K or more up to 10¹⁸ per cm³ at 900 K, and the second set's often at heavier doping and lower temperature too. Those values hang on the gap, and on giving electrons and holes the same relaxation time. r²SCAN usually makes a gap too narrow. HSE06 gives these bands a gap of 2.33 eV.", "The bands have a gap of 1.49 eV, against a gap of 1.53 eV without spin–orbit coupling.", "Within 0.3 eV of their top, the valence bands have maxima at Γ (one valley), at M (one valley, 0.01 eV lower), at Γ (one valley, 0.02 eV lower) and at Γ (one valley, shared by 2 bands, 0.04 eV lower). Valleys with a barrier of under 15 meV between them count as one.", "The undoped values hang on the gap, and the coefficient above all on the assumption that electrons and holes have the same relaxation time. At 900 K they hold only for a perfect crystal, since a real one's defects can outnumber so few carriers. At 900 K the coefficient can be tens of μV/K off, since the sums count no state over 18 kT from the Fermi level. At 300 and 600 K the gap is too wide for the sums to give them.", "The highest power factor is sought among the dopings of 10¹⁷ to 10²¹ per cm³ that give the coefficient the carriers' own sign, and leave the Fermi level within 0.5 eV of the gap. At 300, 600 and 900 K it is still rising at one of those limits.", "The remaining notes are on the crystal's structure and ground state.", "The crystal lies 5 meV per atom above another structure of this formula, a measured one (COD 2106293) in space group P-1."], "on_the_method": {"known_error": "In our only tests with gaps over 1 eV in r²SCAN, on three oxides and TiCoSb, whose gaps reach 2.2 eV, it fell short of all 14 measured coefficients, typically by a third."}}, "run_times": {"this_property": ["r²SCAN+SOC single point with band energies, 3 runs (16 atoms, 36 k-points): from 11 s (bands at 30 k-points) to 35 s (bands at 164 k-points) on 16 vCPUs (AMD EPYC), summing to 62 s.", "BoltzTraP2, band interpolation and Boltzmann transport (16 atoms, 15 bands, 227 irreducible k-points): 5 s on 4 vCPUs (AMD EPYC).", "BoltzTraP2, band interpolation and search for valleys (16 atoms, 15 bands, 227 irreducible k-points): 3 s on 4 vCPUs (AMD EPYC).", "Together these used 17 vCPU-minutes."]}}